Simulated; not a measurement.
{"formula": "Mo2(PO4)3", "space_group": "P1", "property": "relaxed structure and formation energy", "method": {"name": "r²SCAN+U (U = 2.7 eV on Mo)", "program": "dft", "known_error": "On oxides and halides with a U in our tests, it missed measured formation enthalpies by 0.03 eV per atom and volumes by 1% on average. Its competing phases and elements may have used any of our builds. Put on one zero, their energies agreed within 0.13 meV per atom in nine of ten, but about one magnetic run in fifty ended in another state."}, "notes": ["The hull is built from a list of measured and predicted phases of these elements, in the same method. Most of those were relaxed by a learned potential and then loosely by DFT, which in a few left the potential's cell as it was.", "The energies of the metals with a U, and of O₂, F₂ and Cl₂, each have a shift that is fitted to measured formation enthalpies.", "A label such as Mo1 counts that element's sites, in the structure's order.", "The formation energy is relative to Mo's fitted energy, black P (measured enthalpies usually start from red P or else from white P, which lies higher) and O₂'s fitted energy.", "The gap in r²SCAN+U may be too narrow, but a U on Mo or W can also open a gap in a crystal that is really a metal.", "r²SCAN+U can choose the wrong magnetic order, or give one to a crystal that really has none."], "caution": "Some of these results are doubtful; see the notes after them.", "values": {"formation_energy_eV_per_atom": -2.291, "energy_above_hull_meV_per_atom": 16, "band_gap_eV": 0.89, "gap_is_direct": true, "least_direct_gap_eV": 0.89, "density_g_per_cm3": 3.32, "volume_Å3_per_atom": 14.01, "magnetic_order": "ferromagnetic", "kind_of_order_is_decided_in_this_method": true, "net_moment_μB_per_formula_unit": 3.0, "dimensions_of_bonding": 3, "is_polar": true, "nearest_neighbours_Å": {"P–O": 1.5, "Mo–O": 1.88}, "neighbours": {"Mo1 and Mo2": "6 O at 1.88 to 1.99 Å [MoO₆ octahedron, angles 87 to 94°]", "Mo3 and Mo4": "6 O at 1.96 to 2.06 Å [MoO₆ octahedron, angles 86 to 93°]", "P1, P2, P3, P4, P5 and P6": "4 O at 1.50 to 1.57 Å", "O1, O2, O3, O4, O5, O6, O7, O8, O9, O10, O11, O12, O13, O14, O15, O16, O17, O18, O19, O20, O21, O22, O23 and O24": "1 P at 1.50 to 1.57 Å and 1 Mo at 1.88 to 2.06 Å (P–O–Mo 141 to 165°)"}, "lowest_mixture_of_other_formulas": [{"formula": "MoP2O7", "space_group": "P2_1", "share_of_atoms": 0.588, "formation_energy_eV_per_atom": -2.345, "structure_is_from": "the Materials Project"}, {"formula": "MoO(PO4)", "space_group": "P4/n", "share_of_atoms": 0.412, "formation_energy_eV_per_atom": -2.251, "structure_is_from": "the Materials Project"}], "energy_above_that_mixture_meV_per_atom": 16}, "structure": {"cell": {"a": 8.642, "b": 8.667, "c": 8.885, "alpha": 60.79, "beta": 89.84, "gamma": 59.97}, "sites": [["Mo", "1a", 0, 0, 0], ["Mo", "1a", 0.2064, 0.5708, 0.6446], ["Mo", "1a", 0.4997, 0.9951, 0.5023], ["Mo", "1a", 0.7067, 0.5722, 0.1505], ["P", "1a", 0.1041, 0.5014, 0.3269], ["P", "1a", 0.3198, 0.7801, 0.8282], ["P", "1a", 0.3871, 0.7883, 0.3208], ["P", "1a", 0.6062, 0.0656, 0.8249], ["P", "1a", 0.8201, 0.0717, 0.3267], ["P", "1a", 0.885, 0.5022, 0.82], ["O", "1a", 0.0629, 0.5006, 0.809], ["O", "1a", 0.0647, 0.7152, 0.1586], ["O", "1a", 0.1035, 0.5133, 0.4934], ["O", "1a", 0.129, 0.9249, 0.8412], ["O", "1a", 0.2353, 0.9173, 0.1399], ["O", "1a", 0.2888, 0.3204, 0.3484], ["O", "1a", 0.3024, 0.6294, 0.7975], ["O", "1a", 0.3514, 0.9284, 0.6674], ["O", "1a", 0.342, 0.6522, 0.4769], ["O", "1a", 0.3897, 0.9496, 0.3456], ["O", "1a", 0.4197, 0.2834, 0.7715], ["O", "1a", 0.478, 0.6399, 1.0067], ["O", "1a", 0.5758, 0.6332, 0.3167], ["O", "1a", 0.6026, 0.0382, 0.6691], ["O", "1a", 0.6152, 0.8909, 0.9972], ["O", "1a", 0.6477, 0.0655, 0.3449], ["O", "1a", 0.7226, 0.6749, 0.6447], ["O", "1a", 0.7673, 0.0868, 0.85], ["O", "1a", 0.7983, 0.2564, 0.3231], ["O", "1a", 0.859, 0.0737, 0.1586], ["O", "1a", 0.8385, 0.5092, 0.9817], ["O", "1a", 0.9364, 0.2827, 0.8582], ["O", "1a", 0.9421, 0.4864, 0.2912], ["O", "1a", 0.9923, 0.8607, 0.4997]], "relaxed_in": "r²SCAN+U (U = 2.7 eV on Mo)", "before_relaxation": {"source": "a calculated one from the Materials Project", "space_group": "P1", "cell": {"a": 8.655, "b": 8.658, "c": 8.852, "alpha": 60.72, "beta": 90, "gamma": 60.01}, "sites": [["Mo", "1a", 0, 0, 0], ["Mo", "1a", 0.2149, 0.5669, 0.6489], ["Mo", "1a", 0.5006, 0.9976, 0.5014], ["Mo", "1a", 0.7156, 0.5682, 0.1505], ["P", "1a", 0.1089, 0.4981, 0.3263], ["P", "1a", 0.3231, 0.7833, 0.825], ["P", "1a", 0.3928, 0.7823, 0.325], ["P", "1a", 0.6096, 0.066, 0.8263], ["P", "1a", 0.8238, 0.0688, 0.3248], ["P", "1a", 0.8913, 0.4999, 0.824], ["O", "1a", 0.0656, 0.5012, 0.8045], ["O", "1a", 0.0733, 0.7045, 0.1579], ["O", "1a", 0.1267, 0.4993, 0.4962], ["O", "1a", 0.1423, 0.9296, 0.845], ["O", "1a", 0.2274, 0.9219, 0.153], ["O", "1a", 0.2837, 0.3078, 0.3437], ["O", "1a", 0.3045, 0.6279, 0.8059], ["O", "1a", 0.35, 0.9285, 0.6558], ["O", "1a", 0.3611, 0.6407, 0.4908], ["O", "1a", 0.4146, 0.9334, 0.3505], ["O", "1a", 0.4334, 0.2703, 0.7941], ["O", "1a", 0.491, 0.6491, 0.9959], ["O", "1a", 0.573, 0.6326, 0.3066], ["O", "1a", 0.5846, 0.054, 0.6624], ["O", "1a", 0.6362, 0.8741, 0.9998], ["O", "1a", 0.6501, 0.0677, 0.3502], ["O", "1a", 0.7218, 0.6881, 0.6537], ["O", "1a", 0.7775, 0.0779, 0.8421], ["O", "1a", 0.7958, 0.264, 0.3088], ["O", "1a", 0.8507, 0.0724, 0.1534], ["O", "1a", 0.8556, 0.5031, 0.9911], ["O", "1a", 0.9294, 0.2928, 0.8531], ["O", "1a", 0.9405, 0.4883, 0.2979], ["O", "1a", 0.9974, 0.867, 0.493]]}}, "notes_on_the_results": {"notes": ["DFT reaches this structure both by itself and after a learned potential has taken the relaxation's first steps. No distortion of lower symmetry was looked for, except any that an order of spins or orbitals brings, so the crystal may be unstable against one.", "Through its 6 O, each Mo shares corners with 6 P. Through its 4 O, each P shares corners with 4 Mo.", "Another structure of this formula, one from the Materials Project in space group P2_1/c, lies 16 meV per atom below the crystal. That structure has a formation energy of −2.306 eV per atom and 14.7 Å³ per atom, and is listed with 68 atoms in its primitive cell. On its own mesh of k-points, that structure's gap is 1.8 eV in r²SCAN+U (a full calculation may find another magnetic order, and a gap that differs by about 1 eV).", "Occupations of the d shells' natural orbitals, out of 1 for each spin, with U = 2.7 eV on Mo: Mo1, majority 0.96, 0.37, 0.36 × 2, 0.34 and minority 0.34, 0.33, 0.27 × 2, 0.20; Mo2, majority 0.96, 0.38, 0.36 × 2, 0.33 and minority 0.35, 0.34, 0.27 × 2, 0.20; Mo3, majority 0.96 × 2, 0.34, 0.30, 0.28 and minority 0.30, 0.28, 0.19, 0.14 × 2; Mo4, majority 0.96 × 2, 0.33, 0.30, 0.28 and minority 0.30, 0.29, 0.20, 0.15, 0.14.", "The electrons with a U may settle in several states, and this is the lowest that a search found in this cell.", "The band gap is direct, at the zone-boundary point k = (0, 0.5, 0). Both edges of the gap belong to the majority spin. Here k is in the reciprocal axes of the conventional cell."]}, "run_times": {"relaxation_and_ground_state": ["The learned potential PET-MAD, first guess at the structure, which DFT may not use (34 atoms): 27 s on 4 vCPUs (AMD EPYC).", "r²SCAN+U single point, 63 runs: from 23 s (34 atoms, 3×3×3 k-mesh, spin-polarised, light settings) to 4.9 min (68 atoms, 72 k-points, spin-polarised) on 16 vCPUs (AMD EPYC), summing to 64 min.", "r²SCAN+U search for the lowest filling of the orbitals, 3 runs (34 atoms, 8 k-points, spin-polarised, light settings): 58 s to 10 min each on 4 vCPUs (AMD EPYC), summing to 21 min.", "r²SCAN+U relaxation, 3 runs (34 atoms, spin-polarised): from 90 s (3×3×3 k-mesh, 10 steps) to 6.3 min (48 k-points, 20 steps) on 16 vCPUs (AMD EPYC), summing to 14 min.", "r²SCAN+U single point with band energies, 3 runs (34 atoms, 144 k-points, spin-polarised): from 2.2 min (bands at 24 k-points) to 3.8 min (bands at 199 k-points) on 16 vCPUs (AMD EPYC), summing to 8.6 min.", "Together these used 25 vCPU-hours."]}}